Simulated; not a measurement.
{"formula": "SrWO4", "space_group": "P4/nbm", "property": "point defect", "of": {"defect": "interstitial H"}, "method": {"name": "HSE06 supercell at one k-point, with the atoms held where r²SCAN left them after a search in PBEsol, and corrected for its size", "program": "VASP 6.6.1, with our DFT code for the band gap and the permittivities, and pydefect 0.10.1 for the correction", "known_error": "Hydrogen's levels were 0.09 eV from measured ones on average in eight semiconductors, though in wide gaps it came out deep where a shallow state is also seen."}, "notes": ["Charges from +1 to −1 were calculated, in a supercell of 48 atoms whose images lie 9.7 Å apart. There, at one mean-value k-point, away from Γ, VASP relaxed ten defect structures with PBEsol, and then, with r²SCAN, the best at each charge that the defect held. A relaxation stops, often at its first step in the second functional, once it is predicted to gain under 4 meV more in the first or 8 meV in the second, and that gain is counted. One that runs out of steps may have up to 50 meV left. The size correction (after Kumagai and Oba) uses a static permittivity of 8.8 to 9.4 by axis.", "Only its likeliest places were calculated, so a lower one may have been missed. Only the nearest neighbours are listed, so longer bonds may be left out.", "In such a compound of W, HSE06's gap may be too wide as well as too narrow, and the levels' depths err with it.", "The remaining notes are on the crystal's structure and ground state.", "In a wide-gap oxide of Ti, V, Nb, Ta, Mo or W, the gap in r²SCAN is typically 0 to 15% below the measured edge of absorption, by our tests."], "values": {"host_band_gap_eV": 5.34, "stable_charges": [1, -1], "further_charges_may_be_stable": true, "transition_levels": [{"charges": "+1/-1", "above_valence_band_eV": 4.16, "below_conduction_band_eV": 1.17}]}, "structure": {"origin_choice": 2, "cell": {"a": 5.864, "c": 5.079}, "sites": [["Sr", "2a", 0.25, 0.25, 0], ["W", "2d", 0.75, 0.25, 0.5], ["O", "8m", 0.0825, 0.9175, 0.2777]], "relaxed_in": "r²SCAN", "starting_structure": "a guess, made by putting other elements into another crystal's structure, and relaxing or resizing it with learned potentials"}, "ground_state": {"method": "r²SCAN", "program": "our DFT code", "energy_above_hull_meV_per_atom": 46, "magnetic_order": "none"}, "notes_on_the_results": {"notes": ["VASP then ran HSE06 on three of the defect's structures and on the perfect cell, with the atoms held. Those are the states that were stable in r²SCAN or might become so, and the hybrid hasn't tested any other charge. The valence-band top is the perfect cell's highest level, moved by r²SCAN's step from its k-point to the true top, and the gap of 5.3 eV is HSE06's by our DFT code. These values leave out spin–orbit coupling, which narrows the ground state's gap by 0.03 eV.", "As the Fermi level rises through the gap, the defect's charge goes from +1 to −1. (+1/−1) lies 4.16 eV above the valence-band top and 1.17 eV below the conduction-band bottom. It takes more than one electron at once, but there the charge 0 lies 0.02 eV higher, so near that a negative U isn't shown.", "Counting from the valence-band top, the study from r²SCAN's energies, in the same gap, has (+1/−1) at 4.05 eV.", "At a charge of +1, it has 1 O at 1.00 Å. At a charge of −1, it has 1 W at 1.79 Å and 2 O at 2.17 Å.", "The remaining notes are on the crystal's structure and ground state.", "The crystal's relaxation began in space group P2/c with 12 atoms in the primitive cell, and ended within 0.03 Å of the higher symmetry of space group P4/nbm.", "The crystal lies 46 meV per atom above another structure of this formula, one from the Materials Project in space group I4_1/a."]}, "run_times": {"this_property": ["Our DFT code, r²SCAN single point (12 atoms, 48 k-points): 6 s on 4 vCPUs (AMD EPYC).", "Our DFT code, HSE06 single point with band energies (12 atoms, 36 k-points, bands at 1 k-point): 20 s on 16 vCPUs (AMD EPYC).", "Our DFT code, r²SCAN single point with band energies (12 atoms, 108 k-points, bands at 4 k-points): 7 s on 4 vCPUs (AMD EPYC).", "Our DFT code, r²SCAN DFPT Γ-point phonons, permittivity and Born charges with their ground state (12 atoms, 48 k-points, further k-points of its own for the field's response): 15 s on 16 vCPUs (AMD EPYC).", "pydefect, finite-size charge corrections, 12 runs: 2 to 3 s each on 4 vCPUs (AMD EPYC), summing to 27 s.", "Its runs, timed or not, include those on the perfect crystal, and the semilocal search for the defect's structures."]}}